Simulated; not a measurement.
{"formula": "C15H17N3OS", "space_group": "P-1", "property": "electric field gradients and quadrupole couplings", "method": {"name": "r²SCAN+rVV10", "program": "dft", "known_error": "In our tests on 74 crystals, 83 quadrupole couplings of various elements lay typically 10% from the measured ones, and within 25% four times in five, though small ones can be far off."}, "notes": ["The gradients are for atoms at rest. Vzz is the tensor's principal value of largest size. A coupling is the size of eQVzz/h, for the isotope's tabulated quadrupole moment Q (Stone, IAEA, INDC(NDS)-0833, 2021). A site's number counts its element's sites in the structure's order.", "Our tests had no ²H, and no ¹⁴N in a molecule. Where water or a CH₃, NH₃ or NH₄ group turns, a measured coupling is an average, and can be far smaller.", "The remaining notes are on the crystal's structure and ground state.", "In a crystal of molecules, the gap in r²SCAN+rVV10 was typically 35 to 45% narrower than by G₀W₀ in our tests."], "caution": "Some of these results are doubtful; see the notes after them.", "structure": {"cell": {"a": 5.576, "b": 9.771, "c": 12.614, "alpha": 86.18, "beta": 85.51, "gamma": 83.59}, "sites": [["C", "2i", 0.03, 0.158, 0.0687], ["C", "2i", 0.0096, 0.7268, 0.0093], ["C", "2i", 0.072, 0.4185, 0.863], ["C", "2i", 0.102, 0.9295, 0.2147], ["C", "2i", 0.123, 0.9915, 0.7863], ["C", "2i", 0.1613, 0.3955, 0.2346], ["C", "2i", 0.1579, 0.8795, 0.8584], ["C", "2i", 0.1642, 0.2694, 0.4198], ["C", "2i", 0.2269, 0.6485, 0.0267], ["C", "2i", 0.2468, 0.2712, 0.3011], ["C", "2i", 0.2465, 0.1279, 0.4709], ["C", "2i", 0.2547, 0.0803, 0.0729], ["C", "2i", 0.2926, 0.967, 0.1447], ["C", "2i", 0.264, 0.3828, 0.4748], ["C", "2i", 0.3529, 0.7463, 0.2958], ["H", "2i", 0.0348, 0.7149, 0.5721], ["H", "2i", 0.1795, 0.0453, 0.431], ["H", "2i", 0.1877, 0.1814, 0.2671], ["H", "2i", 0.1828, 0.1204, 0.5549], ["H", "2i", 0.2116, 0.3778, 0.5601], ["H", "2i", 0.1989, 0.4852, 0.4419], ["H", "2i", 0.2696, 1.0201, 0.7306], ["H", "2i", 0.3342, 0.8204, 0.8585], ["H", "2i", 0.3283, 0.6596, 0.3527], ["H", "2i", 0.4026, 0.1092, 0.0184], ["H", "2i", 0.409, 0.6501, 0.9915], ["H", "2i", 0.4318, 0.7088, 0.2197], ["H", "2i", 0.4444, 0.1112, 0.4652], ["H", "2i", 0.4448, 0.2603, 0.2916], ["H", "2i", 0.4687, 0.9079, 0.1442], ["H", "2i", 0.4749, 0.8124, 0.3263], ["H", "2i", 0.462, 0.3715, 0.4646], ["O", "2i", 0.1186, 0.8186, 0.2861], ["N", "2i", 0.1771, 0.316, 0.9208], ["N", "2i", 0.1705, 0.5561, 0.1086], ["N", "2i", 0.3022, 0.4531, 0.1621], ["S", "2i", 0.1444, 0.5349, 0.7591]], "relaxed_in": "r²SCAN+rVV10", "starting_structure": "a measured one from the Crystallography Open Database"}, "values": {"sites": {"C1": {"Vzz_1e21_V_per_m2": 2.13, "asymmetry": 0.5}, "C2": {"Vzz_1e21_V_per_m2": -1.65, "asymmetry": 0.0}, "C3": {"Vzz_1e21_V_per_m2": 1.79, "asymmetry": 0.16}, "C4": {"Vzz_1e21_V_per_m2": -3.53, "asymmetry": 0.21}, "C5": {"Vzz_1e21_V_per_m2": 2.02, "asymmetry": 0.38}, "C6": {"Vzz_1e21_V_per_m2": -2.6, "asymmetry": 0.12}, "C7": {"Vzz_1e21_V_per_m2": 2.77, "asymmetry": 0.09}, "C8": {"Vzz_1e21_V_per_m2": 0.47, "asymmetry": 0.39}, "C9": {"Vzz_1e21_V_per_m2": 2.54, "asymmetry": 0.79}, "C10": {"Vzz_1e21_V_per_m2": 1.26, "asymmetry": 0.58}, "C11": {"Vzz_1e21_V_per_m2": 0.57, "asymmetry": 0.52}, "C12": {"Vzz_1e21_V_per_m2": 2.9, "asymmetry": 0.04}, "C13": {"Vzz_1e21_V_per_m2": 2.08, "asymmetry": 0.24}, "C14": {"Vzz_1e21_V_per_m2": 0.44, "asymmetry": 0.46}, "C15": {"Vzz_1e21_V_per_m2": 4.37, "asymmetry": 0.1}, "H1": {"Vzz_1e21_V_per_m2": 2.66, "asymmetry": 0.01, "isotope": "2H", "quadrupole_coupling_size_MHz": 0.184, "highest_NQR_line_MHz": 0.139}, "H2": {"Vzz_1e21_V_per_m2": 2.77, "asymmetry": 0.03, "isotope": "2H", "quadrupole_coupling_size_MHz": 0.192, "highest_NQR_line_MHz": 0.145}, "H3": {"Vzz_1e21_V_per_m2": 2.66, "asymmetry": 0.04, "isotope": "2H", "quadrupole_coupling_size_MHz": 0.184, "highest_NQR_line_MHz": 0.14}, "H4": {"Vzz_1e21_V_per_m2": 2.77, "asymmetry": 0.02, "isotope": "2H", "quadrupole_coupling_size_MHz": 0.191, "highest_NQR_line_MHz": 0.145}, "H5": {"Vzz_1e21_V_per_m2": 2.77, "asymmetry": 0.02, "isotope": "2H", "quadrupole_coupling_size_MHz": 0.192, "highest_NQR_line_MHz": 0.144}, "H6": {"Vzz_1e21_V_per_m2": 2.83, "asymmetry": 0.02, "isotope": "2H", "quadrupole_coupling_size_MHz": 0.196, "highest_NQR_line_MHz": 0.148}, "H7": {"Vzz_1e21_V_per_m2": 2.93, "asymmetry": 0.07, "isotope": "2H", "quadrupole_coupling_size_MHz": 0.203, "highest_NQR_line_MHz": 0.155}, "H8": {"Vzz_1e21_V_per_m2": 2.87, "asymmetry": 0.07, "isotope": "2H", "quadrupole_coupling_size_MHz": 0.198, "highest_NQR_line_MHz": 0.152}, "H9": {"Vzz_1e21_V_per_m2": 2.82, "asymmetry": 0.09, "isotope": "2H", "quadrupole_coupling_size_MHz": 0.195, "highest_NQR_line_MHz": 0.15}, "H10": {"Vzz_1e21_V_per_m2": 2.89, "asymmetry": 0.04, "isotope": "2H", "quadrupole_coupling_size_MHz": 0.199, "highest_NQR_line_MHz": 0.152}, "H11": {"Vzz_1e21_V_per_m2": 2.91, "asymmetry": 0.13, "isotope": "2H", "quadrupole_coupling_size_MHz": 0.201, "highest_NQR_line_MHz": 0.157}, "H12": {"Vzz_1e21_V_per_m2": 2.63, "asymmetry": 0.09, "isotope": "2H", "quadrupole_coupling_size_MHz": 0.182, "highest_NQR_line_MHz": 0.14}, "H13": {"Vzz_1e21_V_per_m2": 2.77, "asymmetry": 0.03, "isotope": "2H", "quadrupole_coupling_size_MHz": 0.192, "highest_NQR_line_MHz": 0.145}, "H14": {"Vzz_1e21_V_per_m2": 2.7, "asymmetry": 0.04, "isotope": "2H", "quadrupole_coupling_size_MHz": 0.186, "highest_NQR_line_MHz": 0.142}, "H15": {"Vzz_1e21_V_per_m2": 2.84, "asymmetry": 0.09, "isotope": "2H", "quadrupole_coupling_size_MHz": 0.196, "highest_NQR_line_MHz": 0.152}, "H16": {"Vzz_1e21_V_per_m2": 2.7, "asymmetry": 0.08, "isotope": "2H", "quadrupole_coupling_size_MHz": 0.187, "highest_NQR_line_MHz": 0.144}, "H17": {"Vzz_1e21_V_per_m2": 2.78, "asymmetry": 0.03, "isotope": "2H", "quadrupole_coupling_size_MHz": 0.192, "highest_NQR_line_MHz": 0.145}, "O": {"Vzz_1e21_V_per_m2": 17.4, "asymmetry": 0.74, "isotope": "17O", "quadrupole_coupling_size_MHz": 10.8, "highest_NQR_line_MHz": 2.97}, "N1": {"Vzz_1e21_V_per_m2": -7.13, "asymmetry": 0.51, "Vzz_axis": "at 50° to its shortest bond (to C)", "isotope": "14N", "quadrupole_coupling_size_MHz": 3.52, "highest_NQR_line_MHz": 3.09}, "N2": {"Vzz_1e21_V_per_m2": -6.22, "asymmetry": 0.79, "Vzz_axis": "at 90° to its shortest bond (to N)", "isotope": "14N", "quadrupole_coupling_size_MHz": 3.07, "highest_NQR_line_MHz": 2.91}, "N3": {"Vzz_1e21_V_per_m2": -8.23, "asymmetry": 0.91, "Vzz_axis": "at 39° to its shortest bond (to C)", "isotope": "14N", "quadrupole_coupling_size_MHz": 4.07, "highest_NQR_line_MHz": 3.98}, "S": {"Vzz_1e21_V_per_m2": 17.7, "asymmetry": 0.93, "isotope": "33S", "quadrupole_coupling_size_MHz": 29.6, "highest_NQR_line_MHz": 16.8}}}, "ground_state": {"method": "r²SCAN+rVV10", "program": "dft", "energy_above_hull_meV_per_atom": 213, "magnetic_order": "none"}, "notes_on_the_results": {"notes": ["By Löwdin's projections, N1's p orbital along the axis of Vzz holds 1.56 electrons, and the two across it 1.19 each on average; N2's p orbital along the axis of Vzz holds 1.46 electrons, and the two across it 1.14 each on average; N3's p orbital along the axis of Vzz holds 1.52 electrons, and the two across it 1.12 each on average. These counts move charge from anions to cations, so they compare only between sites with like neighbours, and to about 0.03 electron. In our tests such counts followed large changes of a gradient, but not always those of about 10%.", "Where the asymmetry is near 1, Vzz's sign and axis say little.", "The remaining notes are on the crystal's structure and ground state.", "Its volume ends 8% smaller than in the measured structure from which it began. The calculation leaves out thermal and zero-point expansion."]}, "run_times": {"this_property": ["r²SCAN+rVV10 single point with electric field gradients (74 atoms, 60 k-points): 22 s on 16 vCPUs (AMD EPYC).", "r²SCAN+rVV10 single point (74 atoms, 60 k-points): 46 s on 16 vCPUs (AMD EPYC).", "Together these used 18 vCPU-minutes."]}}